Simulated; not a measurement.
{"formula": "ErFe4B", "space_group": "P6/mmm", "property": "electric field gradients and quadrupole couplings", "method": {"name": "r²SCAN", "program": "our DFT code", "known_error": "In our tests on 74 crystals, none a known magnet or with a U, 83 quadrupole couplings lay typically 10% from the measured ones, but small ones can be far off, and in four salts with nearly degenerate d orbitals Fe's Mössbauer splittings were mostly 1.6 to 3 times too large."}, "notes": ["The gradients are for atoms at rest. Vzz is the tensor's principal value of largest size. A coupling is the size of eQVzz/h, for the isotope's tabulated quadrupole moment Q (Stone, IAEA, INDC(NDS)-0833, 2021). A site's number counts its element's sites in the structure's order.", "The gradients are those of the magnetic state, whose order, uneven filling of the orbitals or slight distortion can give a site a gradient or an asymmetry that the structure's symmetry forbids. Where it makes a site's atoms differ, the largest is given. An NQR line leaves out the hyperfine field of that order, which would split it.", "In our tests on five metals of lanthanides with 4f in the core, each relaxed in both codes, our DFT code's and VASP's gradients at atoms other than the lanthanide and Pt differed by up to a quarter, and small ones and their asymmetries by more.", "Any hyperfine field from the 4f moments of Er is left out.", "The remaining notes are on the crystal's structure and ground state.", "Er is calculated as trivalent, with its 4f electrons held in the core, so their moment and levels are left out. Its PAW file is pslibrary's, regenerated with an added f projector that was set by agreement with VASP.", "r²SCAN puts the magnetic metals Cr, Fe and Co too low in energy beside many of their compounds, so one that has been made can seem unstable, most of all where that element is among its competing phases.", "r²SCAN can give a metal moments that are too large, or that the real one lacks, and can choose the wrong order."], "caution": "Some of these results are doubtful; see the notes after them.", "structure": {"cell": {"a": 5.037, "c": 7.04}, "sites": [["Er", "1a", 0, 0, 0], ["Er", "1b", 0, 0, 0.5], ["Fe", "2c", "1/3", "2/3", 0], ["Fe", "6i", 0.5, 0, 0.285], ["B", "2d", "1/3", "2/3", 0.5]], "relaxed_in": "r²SCAN", "starting_structure": "a measured one from the Crystallography Open Database"}, "values": {"sites": {"Er1": {"Vzz_1e21_V_per_m2": null}, "Er2": {"Vzz_1e21_V_per_m2": null}, "Fe1": {"Vzz_1e21_V_per_m2": -8.02, "asymmetry": 0.0}, "Fe2": {"Vzz_1e21_V_per_m2": -6.74, "asymmetry": 0.55}, "B": {"Vzz_1e21_V_per_m2": -0.68, "asymmetry": 0.0, "Vzz_axis": "along c", "isotope": "11B", "quadrupole_coupling_size_MHz": 0.664, "highest_NQR_line_MHz": 0.332}}}, "ground_state": {"method": "r²SCAN", "program": "our DFT code", "energy_above_hull_meV_per_atom": 19, "magnetic_order_without_4f_moments": "ferromagnetic"}, "notes_on_the_results": {"notes": ["In 10²¹ V/m², Vzz comes out as +11.8 (asymmetry 0.00) at Er1 and +7.07 (asymmetry 0.00) at Er2. That isn't given as a value, since the 4f electrons are frozen as a round shell, which leaves out their own gradient.", "By Löwdin's projections, B's p orbital along the axis of Vzz holds 1.04 electrons, and the two across it 0.93 each on average. These counts move charge from anions to cations, so they compare only between sites with like neighbours, and to about 0.03 electron. In our tests an imbalance of under 0.2 electron followed the gradient poorly.", "At Fe1 and Fe2, a coarser mesh of k-points may change the gradient by up to a quarter, or by 0.04 × 10²¹ V/m² where it is small."]}, "run_times": {"this_property": ["Our DFT code, r²SCAN single point with electric field gradients, 2 runs (12 atoms, spin-polarised): 20 s (700 k-points) and 30 s (1,521 k-points) on 16 vCPUs (AMD EPYC).", "Our DFT code, r²SCAN single point (12 atoms, 700 k-points, spin-polarised): 22 s on 16 vCPUs (AMD EPYC).", "Together these used 19 vCPU-minutes."]}}